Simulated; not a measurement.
{"formula": "Mn3Ir", "space_group": "Pm-3m", "property": "magnetic moments under pressure", "method": {"name": "r²SCAN, from cells of slightly less and more volume with the shape and atoms relaxed, at 0 K", "program": "dft", "known_error": "In our tests of r²SCAN on three strongly magnetic metals, the net moment's fall with pressure was within 12% of the measured one in two of them, but three times too small in YFe₂, and in 29 crystals whose d ln m/d ln V was 1 or more, another meta-GGA found no magnetic order in half, and typically differed by a factor of two in the rest."}, "notes": ["r²SCAN can give V, Cr or Mn moments that are too large, or that the real metal lacks, and may then make it far too soft. In one test, on ten metals in which a third or more of the atoms were of those elements and had at least 1 μB, three bulk moduli were 24 to 43% below the measured ones, and the rest within 18%.", "The values leave out spin–orbit coupling.", "The remaining notes are on the crystal's structure and ground state.", "r²SCAN can give a metal moments that are too large, or that the real one lacks, and can choose the wrong order.", "r²SCAN's large moments on Mn made several metals' volumes over 5% too large in our tests."], "caution": "The crystal's structure or ground state is in some doubt; see the notes after the results.", "structure": {"cell": {"a": 3.817}, "sites": [["Mn", "3c", 0, 0.5, 0.5], ["Ir", "1a", 0, 0, 0]], "relaxed_in": "r²SCAN", "starting_structure": "a calculated one from the Alexandria database"}, "values": {"log_moment_slope_with_log_volume": 0.74, "hydrostatic_bulk_modulus_GPa": 142}, "ground_state": {"method": "r²SCAN", "program": "dft", "energy_above_hull_meV_per_atom": 0, "magnetic_order": "ferrimagnetic"}, "notes_on_the_results": {"notes": ["With 2% less and more volume (steps of 0.02 in ln V), and the shape and atoms relaxed, in the same magnetic order, the pressure changes by +2.98 and −2.69 GPa, which is a bulk modulus of 142 GPa.", "The integral of the spin density's size, which is 2.95 μB per atom, changes by −1.48% when squeezed and by +1.46% when stretched, so d ln m/d ln V is 0.74. The net moment changes by −0.040 and +0.043 μB per formula unit.", "The remaining notes are on the crystal's structure and ground state.", "A non-collinear magnetic order, of which none was calculated, is likely to be lower.", "In its magnetic order, a distortion strains the crystal by up to 2.3%, which is averaged out in the structure that is given."]}, "run_times": {"this_property": ["r²SCAN relaxation in a fixed cell, 7 runs (4 atoms, 3,718 k-points, spin-polarised, 1 step): 21 to 58 s each on 16 vCPUs (AMD EPYC), summing to 4.0 min."]}}